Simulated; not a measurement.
{"formula": "YSc3Se6", "space_group": "P2_1/m", "property": "point defect", "of": {"defect": "Mg on Y's site"}, "method": {"name": "HSE06 supercell at one k-point, with the atoms held where r²SCAN left them after a search in PBEsol, and corrected for its size", "program": "VASP 6.6.1, with our DFT code for the band gap and the permittivities, and pydefect 0.10.1 for the correction"}, "notes": ["Charges from +1 to −1 were calculated, in a supercell of 60 atoms whose images lie 11.4 Å apart. There, at one mean-value k-point, away from Γ, VASP relaxed eight defect structures with PBEsol, and then, with r²SCAN, the best at each charge that the defect held. A relaxation stops, often at its first step in the second functional, once it is predicted to gain under 4 meV more in the first or 8 meV in the second, and that gain is counted. One that runs out of steps may have up to 50 meV left. The size correction (after Kumagai and Oba) uses a static permittivity of 18 to 22 by axis.", "Only the nearest neighbours are listed, so longer bonds may be left out.", "A shallow level's depth isn't the hybrid's own, since the model takes its mass and permittivity from the study in r²SCAN."], "caution": "Some of these results are doubtful; see the notes after them.", "values": {"host_band_gap_eV": 1.17, "stable_charges": [0, -1], "transition_levels": [{"charges": "0/-1", "above_valence_band_eV": 0.03, "below_conduction_band_eV": 1.14, "kind": "shallow acceptor"}]}, "structure": {"cell": {"a": 11.561, "b": 3.909, "c": 11.381, "beta": 112.37}, "sites": [["Y", "2e", 0.0491, 0.25, 0.2056], ["Sc", "2e", 0.1662, 0.25, 0.5957], ["Sc", "2e", 0.437, 0.25, 0.338], ["Sc", "2e", 0.7058, 0.25, 0.9802], ["Se", "2e", 0.1064, 0.25, 0.9684], ["Se", "2e", 0.3923, 0.25, 0.5616], ["Se", "2e", 0.4534, 0.25, 0.113], ["Se", "2e", 0.7418, 0.25, 0.757], ["Se", "2e", 0.7911, 0.25, 0.2385], ["Se", "2e", 0.9264, 0.25, 0.5878]], "relaxed_in": "r²SCAN", "starting_structure": "a calculated one from the Alexandria database"}, "ground_state": {"method": "r²SCAN", "program": "our DFT code", "energy_above_hull_meV_per_atom": 38, "magnetic_order": "none"}, "notes_on_the_results": {"notes": ["VASP then ran HSE06 on two of the defect's structures and on the perfect cell, with the atoms held. Those are the states that were stable in r²SCAN or might become so, and the hybrid hasn't tested any other charge. The valence-band top is the perfect cell's highest level, moved by r²SCAN's step from its k-point to the true top, and the gap of 1.2 eV is HSE06's by our DFT code.", "As the Fermi level rises through the gap, the defect's charge goes from 0 to −1. (0/−1) is shallow: no deeper state of its hole was found, and a hydrogen-like model with a calculated band mass of 0.72 free-electron masses binds it by roughly 0.025 eV. No positive state was found to be stable in the gap.", "Counting from the valence-band top, the study from r²SCAN's energies, in the same gap, has (0/−1) shallow, about 0.025 eV from the valence-band top by a hydrogen-like model.", "At a charge of −1, it has 8 Se at 2.70 to 3.24 Å, where Y had 8 Se at 2.87 to 3.14 Å.", "In HSE06 some of the charge is in a band at a charge of 0, so that state is left out.", "These further numbers aren't settled. A state at a charge of 0 isn't counted, since some of the charge is in a band. If it is counted, then by HSE06's own states, at 0 and −1, (0/−1) lies 0.01 eV above the valence-band top. The energy of so spread a hole depends on the cell. At its one k-point, the perfect crystal's highest filled level lies 0.20 eV below the valence-band top, and the hole gains up to 0.09 eV by exchange with itself.", "The remaining notes are on the crystal's structure and ground state.", "At its size, the gap in r²SCAN is typically 20 to 40% too narrow, by our tests, and can be under half the real one."], "on_the_method": {"known_error": "Only two deep acceptors' levels were checked, which were 0.06 and 0.13 eV deeper than measured."}}, "run_times": {"this_property": ["Our DFT code, r²SCAN single point (20 atoms, 24 k-points): 44 s on 4 vCPUs (Intel Xeon).", "Our DFT code, HSE06 single point (20 atoms, 48 k-points): 3.9 min on 32 vCPUs (Intel Xeon).", "Our DFT code, r²SCAN single point with band energies (20 atoms, 48 k-points, bands at 4 k-points): 11 s on 16 vCPUs (AMD EPYC).", "Our DFT code, r²SCAN DFPT Γ-point phonons, permittivity and Born charges with their ground state (20 atoms, 90 k-points, further k-points of its own for the field's response): 5.5 min on 16 vCPUs (AMD EPYC).", "pydefect, finite-size charge corrections, 8 runs: 2 s each on 4 vCPUs, summing to 16 s.", "Its runs, timed or not, include those on the perfect crystal, and the semilocal search for the defect's structures."]}}